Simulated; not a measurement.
{"formula": "BaTiO3", "space_group": "P2_1/m", "property": "Seebeck coefficient against doping and temperature", "of": {"carriers": "holes"}, "method": {"name": "Boltzmann equation at a constant relaxation time, on r²SCAN's bands with spin–orbit coupling", "program": "The DFT code and BoltzTraP2 26.3.1", "known_error": "In our only tests with gaps over 1 eV in r²SCAN, on three oxides and TiCoSb, whose gaps reach 2.2 eV, it fell short of all 14 measured coefficients, typically by a third."}, "notes": ["BoltzTraP2 interpolated the bands from 187 k-points that symmetry leaves distinct, and misses further points near the edges by about 1 meV.", "Each mass is that of one parabolic band with as many holes and the same conductivity or Seebeck coefficient.", "While one sign of carrier conducts, the coefficient depends on how the relaxation time changes with energy, and not on its length. The second set of values has scattering in proportion to the density of states, which in doped crystals missed measurements by more, nearly always falling short, and sometimes had the wrong sign.", "Doping only moves the Fermi level in the static crystal's bands, which is crude at 10²¹ per cm³. Phonon drag and polarons are left out, and whether the crystal can be so doped or so heated isn't calculated.", "The remaining notes are on the crystal's structure and ground state.", "The crystal lies 74 meV per atom above another structure of this formula, a measured one (COD 9016624) in space group R3m.", "In a wide-gap oxide of Ti, V, Nb, Ta, Mo or W, the gap in r²SCAN is typically 0 to 15% below the measured edge of absorption, by our tests."], "caution": "Some of these results are doubtful; see the notes after them.", "structure": {"cell": {"a": 5.666, "b": 5.338, "c": 6.727, "beta": 109.06}, "sites": [["Ba", "2e", 0.0494, 0.25, 0.252], ["Ti", "2e", 0.4199, 0.25, 0.9082], ["O", "2e", 0.183, 0.25, 0.6616], ["O", "4f", 0.3151, 0.5022, 0.0636]], "relaxed_in": "r²SCAN", "starting_structure": "a calculated one from the Alexandria database"}, "values": {"net_doping_per_cm3": [1e+18, 1e+19, 1e+20, 1e+21], "seebeck_coefficient_microvolt_per_K": {"300 K": [664, 466, 271, 107], "600 K": [757, 559, 362, 176], "900 K": [813, 615, 417, 225]}, "seebeck_coefficient_with_scattering_by_density_of_states_microvolt_per_K": {"300 K": [612, 414, 219, 49], "600 K": [693, 494, 297, 108], "900 K": [748, 549, 351, 159]}, "seebeck_coefficient_by_axis_microvolt_per_K": {"best conducting": {"300 K": [671, 473, 278, 113], "600 K": [762, 563, 366, 178], "900 K": [813, 615, 417, 224]}, "second": {"300 K": [648, 450, 254, 85], "600 K": [734, 535, 338, 153], "900 K": [791, 593, 395, 205]}, "third": {"300 K": [640, 442, 252, 114], "600 K": [800, 602, 407, 240], "900 K": [888, 690, 492, 303]}}, "conductivity_over_relaxation_time_1e18_per_ohm_m_s": {"300 K": [0.013, 0.13, 1.3, 11], "600 K": [0.0097, 0.097, 0.95, 8.4], "900 K": [0.007, 0.07, 0.69, 6.3]}, "conductivity_over_relaxation_time_by_axis_1e18_per_ohm_m_s": {"best conducting": {"300 K": [0.027, 0.27, 2.7, 25], "600 K": [0.022, 0.22, 2.1, 19], "900 K": [0.016, 0.16, 1.6, 14]}, "second": {"300 K": [0.0098, 0.097, 0.95, 7.1], "600 K": [0.0062, 0.062, 0.6, 4.9], "900 K": [0.004, 0.04, 0.39, 3.4]}, "third": {"300 K": [0.0015, 0.015, 0.14, 1.1], "600 K": [0.0011, 0.011, 0.11, 1.1], "900 K": [0.0011, 0.011, 0.11, 1.1]}}, "fermi_level_below_the_valence_band_top_eV": {"300 K": [-0.14, -0.08, -0.01, 0.08], "600 K": [-0.34, -0.22, -0.1, 0.04], "900 K": [-0.57, -0.39, -0.21, -0.02]}, "conductivity_mass_in_electron_masses": {"300 K": [2.2, 2.2, 2.2, 2.5], "600 K": [2.9, 2.9, 3.0, 3.3], "900 K": [4.0, 4.0, 4.1, 4.5]}, "seebeck_mass_in_electron_masses": {"300 K": [3.7, 3.7, 3.7, 3.9], "600 K": [3.9, 3.9, 3.9, 3.9], "900 K": [4.0, 4.0, 4.0, 4.0]}, "highest_power_factor_over_relaxation_time_1e10_W_per_m_K2_s": {"300 K": 13, "600 K": 26, "900 K": 32}, "doping_at_that_power_factor_per_cm3": {"300 K": 6e+20, "600 K": 1e+21, "900 K": 1e+21}, "seebeck_coefficient_at_that_power_factor_microvolt_per_K": {"300 K": 134, "600 K": 176, "900 K": 225}, "gap_of_these_bands_eV": 4.2}, "ground_state": {"method": "r²SCAN", "program": "dft", "energy_above_hull_meV_per_atom": 74, "magnetic_order": "none"}, "notes_on_the_results": {"notes": ["The bands have a gap of 4.20 eV, against a gap of 4.20 eV without spin–orbit coupling.", "Within 0.3 eV of their top, the valence bands have maxima at the zone-boundary point k = (0.5, 0, 0) (one valley), at the zone-boundary point k = (0.5, 0, −0.5) (one valley, 0.06 eV lower) and at the zone-boundary point k = (0.5, 0, −0.5) (one valley, 0.24 eV lower). Here k is in the reciprocal axes of the conventional cell. Valleys with a barrier of under 15 meV between them count as one.", "The values without an axis are for grains of all orientations side by side. In so low a symmetry the axes are the conductivity's principal ones, which are found anew at each doping and temperature. It can conduct under 5% as well along the third as it does at best, so the coefficient there is of little use.", "The highest power factor is sought among the dopings of 10¹⁷ to 10²¹ per cm³ that give the coefficient the carriers' own sign, and leave the Fermi level within 0.5 eV of the gap. At 600 and 900 K it is still rising at one of those limits."]}, "run_times": {"this_property": ["r²SCAN+SOC single point with band energies, 2 runs (10 atoms, 60 k-points): 16 s (bands at 148 k-points) and 23 s (bands at 63 k-points) on 16 vCPUs.", "BoltzTraP2, band interpolation and Boltzmann transport (10 atoms, 11 bands, 187 irreducible k-points): 5 s on 4 vCPUs (AMD EPYC).", "BoltzTraP2, band interpolation and search for valleys (10 atoms, 11 bands, 187 irreducible k-points): 2 s on 4 vCPUs (AMD EPYC).", "Together these used 11 vCPU-minutes."]}}